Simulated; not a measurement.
{"formula": "Y2MgRh4Ge3", "space_group": "P-4m2", "property": "plasma frequency and Fermi velocity", "method": {"name": "r²SCAN", "program": "The DFT code and BoltzTraP2 26.3.1", "known_error": "In our tests on 28 metals, its plasma frequencies missed the measured ones by 13% in the median and were mostly too high, most of all in the magnets Fe and FeSn, at 1.7 and 2.6 times the measured."}, "notes": ["BoltzTraP2 interpolated the bands from 765 irreducible k-points. The sums over the Fermi surface are at 300 K, without spin–orbit coupling. The plasma frequency is Drude's, unscreened. All electrons are taken to have one mean free path λ, which isn't calculated. Correlations that make electrons heavier are left out."], "structure": {"cell": {"a": 4.082, "c": 10.659}, "sites": [["Y", "2g", 0, 0.5, 0.2571], ["Mg", "1a", 0, 0, 0], ["Rh", "1c", 0.5, 0.5, 0.5], ["Rh", "1d", 0, 0, 0.5], ["Rh", "2g", 0, 0.5, 0.8546], ["Ge", "1b", 0.5, 0.5, 0], ["Ge", "2g", 0, 0.5, 0.6273]], "relaxed_in": "r²SCAN", "starting_structure": "a calculated one from the Alexandria database"}, "values": {"plasma_frequency_eV": 3.99, "rms_fermi_velocity_1e5_m_per_s": 4.46, "resistivity_times_mean_free_path_1e-16_ohm_m2": 15.0, "lowest_plasma_frequency_eV": 3.69, "highest_plasma_frequency_eV": 4.14, "resistivity_times_mean_free_path_along_best_axis_1e-16_ohm_m2": 13.6, "resistivity_times_mean_free_path_along_worst_axis_1e-16_ohm_m2": 19.1}, "ground_state": {"method": "r²SCAN", "program": "dft", "energy_above_hull_meV_per_atom": 39, "magnetic_order": "none"}, "notes_on_the_results": {"notes": ["The plasma frequency is 4.14 eV in the ab plane and 3.69 along c, with a root mean square of 3.99. On their own k-mesh, these sums have 0.55 states per eV and atom at the Fermi level.", "The resistivity times λ is 13.6 × 10⁻¹⁶ Ω m² in the ab plane and 19.1 along c, with a harmonic mean of 15.0."]}, "run_times": {"this_property": ["r²SCAN single point with band energies (10 atoms, 256 k-points, bands at 50 k-points): 21 s on 4 vCPUs (AMD EPYC).", "r²SCAN single point with band energies, 6 runs (10 atoms, 256 k-points): from 11 s (bands at 126 k-points) to 31 s (bands at 765 k-points) on 16 vCPUs (AMD EPYC), summing to 2.2 min.", "BoltzTraP2, band interpolation and Boltzmann transport, 4 runs (10 atoms): from 5 s (8 bands, 50 irreducible k-points) to 8 s (8 bands, 765 irreducible k-points) on 4 vCPUs (AMD EPYC), summing to 24 s.", "Together these used 39 vCPU-minutes."]}}